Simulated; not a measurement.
{"film": "amorphous Zr₂Al₂O₇", "gas": "H₂O", "method": "Plane-wave PAW DFT in VASP 6.6.1, at Γ, in fixed periodic cells with one neutral molecule or atom of the gas. The learned potential PET-MAD-S 1.6, with D3, proposed the sites and paths, and chose the optimiser's steps. Any structure here was then relaxed on r²SCAN+rVV10's own forces, with a cutoff of 400 eV and VASP's standard PAW datasets for most non-metals. Those settings also gave the vibrations, and leave multiple bonds such as N₂'s about 1% too long. Energies are single points at those structures, with more accurate datasets and a cutoff of 600 eV, in r²SCAN+rVV10, rev-vdW-DF2, PBE0-D3(BJ) and r²SCAN. The last lacks long-range dispersion, and any of them may prefer another site or path than the first's. Spin is assumed to be absent. Energies have no zero-point or thermal term, unless they say so.", "cells": "The film is modelled by 6 periodic cells, with no surface, which were chosen from 8 for a low energy and a wide gap. First the learned potential PET-MAD-S 1.6 quenched them from the melt at a median of about 60 K/ps, with springs to keep hot anions from pairing. r²SCAN, in an earlier build of our DFT code, then aged each by keeping whichever of over 100 local disturbances lowered it, and r²SCAN+rVV10 relaxed it to zero stress. This case tried 5 of them, with their atoms relaxed again in VASP.", "check_against_measurements": "This case has no verdict of its own. r²SCAN+rVV10's medians, with zero-point energy, were compared with measurements by marks that were set beforehand. For He, Ne, H₂, O₂, Ar and N₂ in plain, melt-quenched amorphous SiO₂ they're 0.07 eV from silica glass's heats of solution on average, and five bind too strongly. That passes the mark of 0.1 eV, but is 64% of their mean size, so it shows little more than that they're small. SiO₂ of ordinary density that was built by bond switching does the same.", "known_errors": "These are in r²SCAN+rVV10, with percentages of the values' mean size. A case's cells scatter by 0.12 eV (33%) on average, as a standard deviation, so a median of five is itself rough. In cells of 22 films, nearly all of light elements, eight k-points, relaxing at the final settings, or single points in a second code (our DFT code) each moved the value by at most 0.006 eV (under 2%) on average, as did eight copies of the cell with one molecule, in the learned potential. A harder search from another seed found a site more than 0.05 eV lower in 1 of 30 cells, by 0.38 eV (57% of that one).", "film_alone": {"atoms_in_a_cell": {"Al": 20, "O": 70, "Zr": 20}, "density_g_per_cm3": 4.66, "median_gap_at_Γ_eV": {"r²SCAN+rVV10": 3.95, "rev-vdW-DF2": 3.5, "PBE0-D3(BJ)": 5.84, "r²SCAN": 3.97}}, "definitions": "A cell's energy of solution is that of moving one molecule or atom from the vacuum to the lowest site found in that cell, and is negative where it binds. The gas has to stay whole, with no new covalent bond, though it may bind to a metal's ion, and H₂O, NH₃, HF and H₂ to any cation. The potential relaxed it from dozens of starts in each cell, and r²SCAN+rVV10 from the lowest few of those. A real film also has rare sites that cells so small lack, which could hold the first of a gas more tightly. The gas's vibrations are harmonic, with the film held. One whose force constant is negative or under 0.05 eV/Å² is listed as soft, and is raised to that wherever it's used. The film's strain energy is that of its atoms as they stand, with the gas taken away, minus the relaxed film's. Two of the film's atoms count as bonded up to 0.33 Å beyond their covalent radii's sum, but not a metal to a metal, Si or Ge, nor two cations that only share an edge. A bond is listed as broken or made only if their distance also changes by more than 0.5 Å.", "cells_with_a_value": 5, "doubts": ["Some of these results are doubtful; see the notes after them."], "free_gas_in_r²SCAN+rVV10": {"bonds_Å": [0.964, 0.965], "wavenumbers_per_cm": [1610, 3790, 3910]}, "median_energy_of_solution_eV": {"r²SCAN+rVV10": -0.69, "rev-vdW-DF2": -0.47, "PBE0-D3(BJ)": -0.63, "r²SCAN": -0.41}, "methods_with_dispersion_agree": {"on_the_sign": true, "spread_eV": 0.22, "as_a_percent_of_r²SCAN+rVV10's": 32}, "r²SCAN+rVV10's_median_with_the_gas's_zero-point_energy_eV": -0.56, "by_cell": {"cell 1": {"energy_above_the_free_gas_eV": {"r²SCAN+rVV10": -0.02, "rev-vdW-DF2": 0.21, "PBE0-D3(BJ)": 0.04, "r²SCAN": 0.27}, "r²SCAN+rVV10": {"zero-point_energy_above_the_free_gas's_eV": 0.13, "gas's_wavenumbers_per_cm": [280, 370, 400, 760, 830, 1100, 1600, 2990, 3110], "gas's_bonds_Å": [1.0, 1.005], "nearest_contacts_Å": "H···O 1.76, H···O 1.78, H···O 2.06, H···O 2.14, H···O 2.29, H···Zr 2.34", "gas's_Bader_charge": -0.04, "from_its_centre_to_the_untouched_film's_nearest_atom_Å": 1.93, "film's_largest_move_Å": "O 0.55", "film's_strain_energy_eV": 0.84, "film's_bonds_changed": "none", "gas's_atoms_from_its_centre_Å": "O -0.05 -0.04 0.01; H -0.09 0.71 -0.66; H 0.81 -0.07 0.54", "film's_atoms_within_4_Å_of_that_centre": "Zr -1.43 0.62 1.77; O 1.18 -2.09 0.51; O -2.28 1.03 -0.06; Zr -0.04 -2.27 -1.16; Zr 2.23 0.77 -1.11; O 0.46 1.25 -2.24; O 0.41 0.63 2.52; O 2.53 0.17 0.90; O -1.40 -0.58 -2.27; O 1.46 2.34 0.07; O 1.46 -0.94 -2.15; O -1.84 -1.32 1.71; Al -2.44 0.87 -1.81; Al 0.10 -0.17 -3.28; O -1.14 -3.26 0.34; Zr 1.97 2.01 2.06; Al 2.79 -1.66 1.29; Zr 0.01 -2.83 2.10; O -1.83 2.28 -2.65; O -2.36 2.49 1.97"}}, "cell 2": {"energy_above_the_free_gas_eV": {"r²SCAN+rVV10": -0.08, "rev-vdW-DF2": 0.17, "PBE0-D3(BJ)": -0.2, "r²SCAN": 0.17}, "r²SCAN+rVV10": {"zero-point_energy_above_the_free_gas's_eV": 0.1, "gas's_wavenumbers_per_cm": [230, 400, 520, 880, 1060, 1180, 1640, 2260, 2810], "gas's_bonds_Å": [1.015, 1.044], "nearest_contacts_Å": "H···O 1.35, H···O 1.56, O···Zr 2.14, H···O 2.17, H···O 2.37, H···Al 2.45", "gas's_Bader_charge": -0.01, "from_its_centre_to_the_untouched_film's_nearest_atom_Å": 1.09, "film's_largest_move_Å": "O 1.76", "film's_strain_energy_eV": 1.83, "part_of_that_which_stays_once_the_film_is_relaxed_without_the_gas_eV": 1.04, "film's_bonds_changed": {"broken": {"Al–O": 2, "Zr–O": 3}, "made": {"Al–O": 5, "Zr–O": 2}}, "gas's_atoms_from_its_centre_Å": "O -0.04 0.04 0.05; H 0.08 -0.97 -0.04; H 0.54 0.38 -0.75", "film's_atoms_within_4_Å_of_that_centre": "Zr -2.05 0.62 -0.35; O 1.08 0.97 -1.83; O -1.99 -1.27 0.57; O 0.27 -2.51 -0.10; O 2.62 0.10 0.35; Al 2.02 -0.11 1.95; O -1.17 2.80 -0.39; O 0.93 0.91 2.80; Al -1.09 -2.76 1.16; O 1.52 -1.74 2.31; O -1.72 1.58 -2.28; O -2.45 -0.68 -2.06; Al -0.03 2.31 -2.35; O 1.79 2.70 0.79; Zr 2.74 1.86 -0.77; O 1.06 -1.57 -3.06; O -2.33 2.09 1.83; O -1.88 -0.15 3.33; O 2.90 -2.57 -0.51; Al -0.58 -3.69 -1.17; O -3.90 0.30 0.43; Al 3.80 -0.92 -0.55"}}, "cell 3": {"energy_above_the_free_gas_eV": {"r²SCAN+rVV10": -0.69, "rev-vdW-DF2": -0.48, "PBE0-D3(BJ)": -0.63, "r²SCAN": -0.41}, "r²SCAN+rVV10": {"zero-point_energy_above_the_free_gas's_eV": 0.13, "gas's_wavenumbers_per_cm": [240, 330, 340, 660, 790, 1040, 1690, 2930, 3450], "gas's_bonds_Å": [0.982, 1.009], "nearest_contacts_Å": "H···O 1.56, H···O 1.74, O···Al 2.13, H···O 2.36, H···O 2.53, H···O 2.63", "gas's_Bader_charge": -0.08, "from_its_centre_to_the_untouched_film's_nearest_atom_Å": 2.37, "film's_largest_move_Å": "Al 0.20", "film's_strain_energy_eV": 0.51, "film's_bonds_changed": "none", "gas's_atoms_from_its_centre_Å": "O -0.01 0.02 -0.07; H -0.05 0.50 0.79; H 0.28 -0.89 0.25", "film's_atoms_within_4_Å_of_that_centre": "Al -1.91 -0.41 -0.94; O 0.59 -2.29 0.85; O -0.79 -1.69 -1.69; O -1.11 0.87 2.12; O -2.13 -1.58 0.58; O -1.39 0.62 -2.39; O -0.73 2.77 -0.58; O 2.16 1.93 0.63; O 1.85 0.85 -2.16; Al -2.10 -0.64 2.04; O -2.87 0.93 -0.06; Al 0.89 3.01 0.11; O 2.82 -0.84 1.13; Zr 3.15 0.39 -0.50; Zr 0.32 -0.20 -3.27; Zr -1.96 2.47 1.01; Zr -0.69 -3.38 -0.42; O -0.97 -1.33 3.24; O 3.14 -1.51 -1.38; Al -0.23 0.68 3.71; O 1.49 0.60 3.44; Zr 2.59 -2.78 0.13; O 0.19 3.58 1.66; O 1.27 -3.52 -1.27"}}, "cell 4": {"energy_above_the_free_gas_eV": {"r²SCAN+rVV10": -0.75, "rev-vdW-DF2": -0.47, "PBE0-D3(BJ)": -0.69, "r²SCAN": -0.47}, "r²SCAN+rVV10": {"zero-point_energy_above_the_free_gas's_eV": 0.08, "gas's_wavenumbers_per_cm": [270, 300, 420, 740, 820, 1230, 1440, 1680, 3650], "gas's_bonds_Å": [0.975, 1.098], "nearest_contacts_Å": "H···O 1.32, H···O 2.09, H···O 2.21, O···Zr 2.36, H···O 2.55, H···Al 2.59", "gas's_Bader_charge": -0.05, "from_its_centre_to_the_untouched_film's_nearest_atom_Å": 2.06, "film's_largest_move_Å": "O 0.65", "film's_strain_energy_eV": 0.68, "film's_bonds_changed": {"broken": {"Zr–O": 1}, "made": {"Zr–O": 1}}, "gas's_atoms_from_its_centre_Å": "O 0.06 0.04 -0.03; H -0.74 -0.22 -0.52; H -0.19 -0.35 0.97", "film's_atoms_within_4_Å_of_that_centre": "O -0.40 -1.06 2.06; Zr 1.69 -1.64 -0.33; O 0.09 -1.90 -1.69; O 2.54 -0.22 0.89; O -1.30 0.35 -2.45; O -0.43 2.83 0.10; Al 0.31 -0.41 -2.87; O 2.01 -0.36 -2.11; Zr -1.02 2.34 -1.81; O -2.16 0.77 2.14; O 1.35 1.17 2.63; O -2.69 1.85 -0.53; O -2.66 -1.89 0.72; O 0.75 1.47 -2.91; O 2.31 2.27 -0.84; Zr 2.34 2.19 1.13; Al -2.25 -1.17 2.34; Al 2.22 -0.41 2.65; O 1.72 -2.93 1.23; Zr -2.15 2.66 1.34; Al 2.46 1.41 -2.36; Al -1.34 -2.84 -1.97; Zr -0.54 0.94 3.62; O -2.77 -1.83 -1.81"}}, "cell 5": {"energy_above_the_free_gas_eV": {"r²SCAN+rVV10": -0.94, "rev-vdW-DF2": -0.74, "PBE0-D3(BJ)": -0.88, "r²SCAN": -0.66}, "r²SCAN+rVV10": {"zero-point_energy_above_the_free_gas's_eV": 0.09, "gas's_wavenumbers_per_cm": [320, 400, 460, 970, 1020, 1090, 1590, 2340, 2600], "gas's_bonds_Å": [1.025, 1.039], "nearest_contacts_Å": "H···O 1.44, H···O 1.48, O···Zr 2.30, O···Zr 2.38, H···Al 2.42, H···O 2.44", "gas's_Bader_charge": -0.03, "from_its_centre_to_the_untouched_film's_nearest_atom_Å": 2.08, "film's_largest_move_Å": "O 0.42", "film's_strain_energy_eV": 0.86, "film's_bonds_changed": "none", "gas's_atoms_from_its_centre_Å": "O -0.06 -0.02 0.02; H 0.41 -0.29 -0.86; H 0.49 0.68 0.53", "film's_atoms_within_4_Å_of_that_centre": "Zr -1.25 -1.09 1.67; Zr -1.77 1.39 -0.83; O 0.68 -0.41 -2.28; O 0.95 1.71 1.49; O -1.99 0.91 1.20; O 0.01 -2.50 0.82; O -0.05 2.48 -1.02; O -2.07 -0.34 -1.70; Al -0.76 1.88 2.22; O 2.96 -1.00 0.47; O -0.31 0.29 3.17; Zr 2.97 1.10 1.19; Al 0.92 3.25 0.39; O 2.47 2.47 -0.30; Zr -0.80 -1.33 -3.18; O -1.35 -2.84 -1.80; O -3.08 -1.62 1.00; O -0.76 3.45 1.29; O 1.32 -1.86 3.10"}}}, "notes_on_the_results": {"doubts": ["The gas broke up or bonded to the film in 354 of the learned potential's 730 relaxations to a site, and in r²SCAN+rVV10's runs at 2 of 10 sites. Those runs are left out. Many starts force it into tight places, so that share isn't a likelihood. Such a reaction could hold it more tightly, or carry it through in another form."]}, "run_times": ["r²SCAN+rVV10 relaxation and vibrations of the free gas, in VASP (3 atoms): 507 s on 16 vCPUs (Intel Xeon).", "single points in r²SCAN+rVV10, then rev-vdW-DF2, then r²SCAN, then PBE0-D3(BJ), in VASP, 11 runs (3 to 113 atoms): 158 to 3,785 s each on 16 vCPUs (AMD EPYC, Intel Xeon).", "r²SCAN+rVV10 relaxation of the film alone, in VASP, 9 runs (110 atoms): 166 to 1,144 s each on 16 vCPUs (AMD EPYC, Intel Xeon).", "the search for sites and paths with the learned potential PET-MAD-S 1.6, 5 runs (113 atoms): 1,342 to 3,112 s each on 16 vCPUs (AMD EPYC).", "r²SCAN+rVV10 relaxation of the gas at a site, in VASP, 10 runs (113 atoms): 177 to 497 s each on 16 vCPUs (AMD EPYC, Intel Xeon).", "single points in r²SCAN+rVV10, in VASP, 5 runs (110 atoms): 261 to 337 s each on 16 vCPUs (AMD EPYC, Intel Xeon).", "r²SCAN+rVV10 vibrations of the gas in the held film, in VASP, 5 runs (113 atoms): 968 to 1,651 s each on 16 vCPUs (AMD EPYC, Intel Xeon).", "r²SCAN+rVV10 search for the saddle at a top, in VASP, 5 runs (113 atoms): 473 to 3,170 s each on 16 vCPUs (AMD EPYC, Intel Xeon)."]}